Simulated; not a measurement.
{"material": "amorphous SiO₂/largely crystalline HfO₂ with an oxide layer of 75% Ba and 25% Eu", "family": "dipole layers between amorphous silica and largely crystalline hafnia", "design": {"dopant": "Eu", "codopant": "Ba", "share": 75}, "added_cations_1e14_per_cm2": {"Ba": 5.44, "Eu": 1.81}, "method": "Learned potentials made this structure. NEP89 quenched the two films, and PET-MAD relaxed them, and then, with every mass set to 25 u, melted the middle of the stack at 5000 K, held it at 3200 K for 4.5 ps, cooled it to 1400 K in 9 ps and then to 100 K, and relaxed it. r²SCAN in VASP at 420 eV (PAW, Γ point, dipole correction) then relaxed it for up to 12 steps, towards 0.12 eV/Å. Atoms tagged 0 stayed where the potentials put them, and those tagged 2 moved as one body. A threshold shift is the vacuum step of a blank, which is the same stack with a layer of HfO₂, less this stack's. The learned potential is poor for open 4f shells, so it melted Y in place of Eu, and only the DFT relaxation tells the two apart. There Eu is trivalent, with its 4f electrons held in the core, so their levels are left out of the gap. Our DFT code has no PAW file of Eu, Gd or Yb with 4f in the core, so VASP calculated these cells. The undoped ones are our DFT code's.", "check_against_measurements": "This method missed its check: for six elements, differences between mean shifts were 0.32 V off, where 0.25 was allowed and predicting no change gives 0.44. That supports a large change's direction, and not its size. The other quantities are unchecked. No measured shift was compared for Ba. No measured shift was compared for Eu.", "limits": "There is no silicon channel, gate metal or fixed charge, and the layer was put at the interface by hand. The potentials have no explicit long-range electrostatics. PET-MAD's energies favour large dipoles more than r²SCAN's do, so it probably exaggerates differences between layers. The slab's free faces can set its gap. The melt's height is fixed by an assumed volume for each oxide, which the added thickness mostly repeats.", "note": "This is one small glass. Its step scatters from glass to glass by 0.6 to 1.2 V, depending on the layer, so only the mean of many is a prediction. A state's shares are of its weight inside VASP's PAW spheres, and another division would give other shares.", "zero_of_the_shifts": "The blank only adds HfO₂ to HfO₂, which should shift nothing, yet its vacuum step lies 0.26 ± 0.05 V from that of the stack with no layer, for an unknown cause. So the zero of these shifts is unsure by about that much, and those from the blank were mostly more negative than the measured ones.", "threshold_shift_of_all_cells_V": {"mean": -1.198, "standard_error": 0.086, "cells": 127, "mean_from_the_stack_with_no_layer": -0.934}, "r2SCAN": {"vacuum_step_hafnia_less_silica_eV": 1.717, "slab_gap_eV": 2.508, "highest_filled_state_shares": {"Si": 0.0, "O": 0.9, "Hf": 0.06, "Ba": 0.02, "Eu": 0.02}, "lowest_empty_state_shares": {"Si": 0.38, "O": 0.6, "Hf": 0.0, "Ba": 0.03, "Eu": 0.0}, "threshold_shift_V": -3.859, "largest_force_left_eV_per_angstrom": 0.46, "dopants": {"Ba": {"effective_coordination_number": 5.15, "oxygen_bond_angstrom": 2.675, "share_of_its_oxygens_on_Si": 0.6, "share_of_its_oxygens_on_Hf": 0.47}, "Eu": {"effective_coordination_number": 5.29, "oxygen_bond_angstrom": 2.295, "share_of_its_oxygens_on_Si": 0.5, "share_of_its_oxygens_on_Hf": 0.6}}, "Si_O_Si_bridges": 43, "oxygens_on_one_Si": 10, "O_O_bonds": 0}, "structure_from_the_learned_potentials": {"cell_angstrom": [10.5, 10.5, 30.0], "elements": "Si Si O O O Si O Si Si O O Si O O Si O O O O O O Si O O Si Si Si Si O O O Si O O O O Si O Si O O O O O Si O O O Si O O Si O Si O O Si O O O Si O Si O O O O O Si O Si O Hf O Hf O O O O O O O O O Hf Hf Hf Hf O O O O O O O Hf Hf Hf O O O O O Hf Hf O O O O Hf O Hf O O O Hf O Hf Hf O Hf O O Hf O O O O Hf Hf Hf O Hf O O O O O Hf O Hf O O O O O Ba O Ba O Eu Ba O Ba O Eu Ba Ba O O O", "tags": "11010011101110000100101101000010011000100000001101111100010111110011101111111111112121212122211211222122222122221212212212121221212111212111122211111111111111111", "positions_angstrom": [[9.457, 6.42, 12.011], [5.796, 7.578, 9.727], [6.332, 1.3, 5.398], [6.526, 1.368, 12.152], [5.314, 8.679, 8.606], [4.929, 1.329, 6.252], [4.394, 2.495, 11.362], [8.052, 3.81, 10.792], [1.314, 0.021, 12.362], [9.841, 3.925, 7.125], [6.53, 3.919, 11.318], [8.147, 1.24, 12.376], [8.689, 2.411, 11.292], [1.359, 10.039, 5.645], [8.41, 9.022, 7.592], [3.289, 8.158, 5.825], [5.456, 6.79, 6.622], [8.834, 5.095, 11.38], [3.045, 9.826, 7.838], [9.927, 9.384, 7.163], [4.556, 6.652, 10.23], [8.284, 3.799, 7.587], [2.483, 1.709, 9.957], [0.491, 1.227, 11.5], [10.483, 0.13, 6.29], [8.197, 6.469, 14.884], [7.74, 1.018, 6.173], [6.879, 6.454, 7.316], [4.402, 2.863, 6.332], [0.426, 1.409, 7.16], [2.878, 0.684, 12.368], [3.821, 6.833, 6.604], [3.861, 0.31, 5.562], [7.202, 5.254, 14.646], [2.964, 5.465, 12.795], [8.003, 7.577, 6.987], [0.567, 2.962, 7.552], [3.082, 6.84, 8.083], [1.131, 2.389, 10.574], [7.867, 2.301, 7.159], [8.279, 9.181, 9.184], [9.19, 0.723, 5.419], [6.716, 6.516, 8.935], [3.444, 5.372, 5.978], [4.472, 10.071, 8.611], [1.948, 3.514, 6.977], [10.42, 5.061, 18.022], [4.336, 10.463, 10.167], [2.856, 9.693, 6.208], [1.378, 3.655, 11.595], [8.91, 3.546, 16.587], [3.529, 5.807, 9.285], [6.584, 8.282, 10.958], [10.092, 4.678, 16.462], [8.104, 3.951, 9.179], [0.556, 2.949, 9.17], [3.469, 4.04, 6.927], [1.386, 9.238, 11.418], [7.447, 10.14, 6.954], [8.527, 1.529, 13.886], [5.746, 2.79, 12.209], [0.793, 10.357, 13.847], [1.836, 5.234, 11.736], [0.56, 6.23, 11.968], [3.98, 4.497, 8.432], [5.157, 0.792, 7.786], [2.202, 5.625, 10.15], [8.413, 10.213, 11.695], [3.589, 1.155, 10.995], [7.414, 4.981, 6.891], [8.103, 8.929, 10.806], [9.165, 7.706, 11.013], [7.751, 6.536, 20.413], [2.252, 7.849, 20.95], [7.55, 1.144, 20.401], [2.486, 9.296, 16.994], [7.473, 10.266, 18.777], [7.42, 4.993, 19.182], [7.663, 7.856, 18.936], [9.287, 0.092, 20.562], [4.702, 4.864, 19.648], [7.646, 2.426, 18.823], [2.344, 9.473, 24.593], [5.854, 7.502, 20.877], [2.341, 2.789, 23.068], [5.909, 3.59, 18.743], [5.841, 8.038, 23.073], [9.389, 9.193, 19.064], [4.092, 6.634, 22.587], [5.913, 2.552, 20.931], [9.343, 9.469, 24.598], [7.591, 9.156, 22.78], [2.341, 1.413, 24.54], [9.356, 7.853, 20.914], [4.444, 2.163, 18.742], [4.094, 0.123, 24.165], [2.34, 8.875, 18.889], [9.183, 3.799, 19.113], [2.342, 6.663, 24.543], [0.592, 9.156, 22.777], [0.595, 6.635, 22.586], [9.515, 9.652, 17.086], [0.592, 3.906, 22.775], [5.842, 2.79, 23.068], [7.593, 0.122, 24.166], [2.34, 4.221, 24.594], [7.59, 6.636, 22.587], [4.021, 7.593, 18.936], [4.091, 1.385, 22.584], [7.592, 5.373, 24.166], [0.594, 1.384, 22.582], [9.342, 2.788, 23.067], [9.288, 2.623, 20.919], [5.843, 4.217, 24.597], [5.917, 10.462, 20.756], [4.092, 5.373, 24.168], [7.593, 1.384, 22.583], [5.736, 9.008, 19.311], [0.593, 5.372, 24.165], [9.342, 6.66, 24.54], [0.478, 1.375, 20.41], [4.092, 3.907, 22.78], [2.133, 5.353, 20.165], [9.342, 8.039, 23.072], [3.788, 10.062, 19.609], [4.095, 9.159, 22.776], [9.342, 1.408, 24.536], [0.522, 7.75, 18.802], [2.343, 8.039, 23.07], [4.239, 1.298, 20.474], [0.593, 0.123, 24.164], [5.601, 3.878, 16.859], [3.876, 6.385, 20.48], [9.492, 5.296, 20.538], [5.841, 9.467, 24.602], [5.391, 9.29, 17.371], [9.343, 4.219, 24.595], [2.357, 2.162, 20.855], [4.135, 10.376, 16.074], [4.09, 9.091, 14.64], [0.584, 6.533, 20.423], [5.843, 1.407, 24.535], [7.593, 3.907, 22.778], [5.839, 6.658, 24.543], [9.542, 6.082, 15.764], [8.945, 6.879, 13.433], [0.8, 8.26, 15.409], [0.912, 10.262, 19.333], [2.859, 3.044, 14.117], [5.425, 3.278, 13.68], [6.891, 3.036, 15.386], [5.052, 6.973, 13.951], [0.929, 4.097, 15.761], [0.929, 8.136, 9.518], [0.253, 2.463, 18.76], [7.317, 9.754, 16.492], [0.197, 1.342, 16.061], [2.501, 3.76, 18.101], [6.04, 0.863, 15.766], [7.478, 7.847, 15.307], [2.873, 1.426, 15.95]]}, "structure_after_r2SCAN": {"cell_angstrom": [10.5, 10.5, 30.0], "elements": "Si Si O O O Si O Si Si O O Si O O Si O O O O O O Si O O Si Si Si Si O O O Si O O O O Si O Si O O O O O Si O O O Si O O Si O Si O O Si O O O Si O Si O O O O O Si O Si O Hf O Hf O O O O O O O O O Hf Hf Hf Hf O O O O O O O Hf Hf Hf O O O O O Hf Hf O O O O Hf O Hf O O O Hf O Hf Hf O Hf O O Hf O O O O Hf Hf Hf O Hf O O O O O Hf O Hf O O O O O Ba O Ba O Eu Ba O Ba O Eu Ba Ba O O O", "tags": "11010011101110000100101101000010011000100000001101111100010111110011101111111111112121212122211211222122222122221212212212121221212111212111122211111111111111111", "positions_angstrom": [[9.405, 6.378, 12.008], [5.786, 7.578, 9.742], [6.332, 1.3, 5.398], [6.496, 1.372, 12.126], [5.314, 8.679, 8.606], [4.929, 1.329, 6.252], [4.314, 2.457, 11.38], [7.991, 3.799, 10.791], [1.273, -0.147, 12.11], [9.841, 3.925, 7.125], [6.444, 3.868, 11.225], [8.112, 1.21, 12.339], [8.661, 2.43, 11.325], [1.359, 10.039, 5.645], [8.41, 9.022, 7.592], [3.289, 8.158, 5.825], [5.456, 6.79, 6.622], [8.715, 5.115, 11.352], [3.045, 9.826, 7.838], [9.927, 9.384, 7.163], [4.562, 6.642, 10.217], [8.284, 3.799, 7.587], [2.471, 1.683, 9.913], [0.441, 1.141, 11.401], [10.483, 0.13, 6.29], [8.289, 6.088, 14.872], [7.74, 1.018, 6.173], [6.879, 6.454, 7.316], [4.402, 2.863, 6.332], [0.426, 1.409, 7.16], [2.795, 0.572, 12.29], [3.821, 6.833, 6.604], [3.861, 0.31, 5.562], [7.436, 4.788, 14.573], [2.679, 5.418, 12.997], [8.003, 7.577, 6.987], [0.567, 2.962, 7.552], [3.082, 6.84, 8.083], [1.112, 2.331, 10.548], [7.867, 2.301, 7.159], [8.279, 9.181, 9.184], [9.19, 0.723, 5.419], [6.716, 6.516, 8.935], [3.444, 5.372, 5.978], [4.472, 10.071, 8.611], [1.948, 3.514, 6.977], [10.39, 4.491, 18.046], [4.382, 10.479, 10.156], [2.856, 9.693, 6.208], [1.328, 3.576, 11.591], [8.875, 3.182, 16.523], [3.543, 5.796, 9.302], [6.562, 8.315, 10.939], [10.089, 4.298, 16.434], [8.104, 3.951, 9.179], [0.556, 2.949, 9.17], [3.469, 4.04, 6.927], [1.467, 9.223, 11.0], [7.447, 10.14, 6.954], [8.492, 1.35, 13.867], [5.683, 2.781, 12.18], [0.682, 9.912, 13.497], [1.772, 5.15, 11.759], [0.498, 6.198, 11.74], [3.98, 4.497, 8.432], [5.157, 0.792, 7.786], [2.262, 5.528, 10.196], [8.387, 10.235, 11.631], [3.553, 1.11, 10.97], [7.414, 4.981, 6.891], [8.068, 8.933, 10.803], [9.104, 7.717, 11.102], [7.531, 5.836, 20.035], [2.058, 7.145, 20.48], [7.335, 0.432, 19.991], [2.334, 8.752, 16.629], [7.202, 9.566, 18.424], [7.175, 4.269, 18.854], [7.46, 7.142, 18.532], [9.066, -0.629, 20.129], [4.456, 4.115, 19.381], [7.414, 1.734, 18.364], [2.107, 8.734, 24.152], [5.602, 6.817, 20.418], [2.105, 2.05, 22.626], [5.662, 2.889, 18.467], [5.604, 7.299, 22.632], [9.22, 8.465, 18.673], [3.855, 5.896, 22.146], [5.686, 1.811, 20.485], [9.106, 8.731, 24.156], [7.355, 8.418, 22.339], [2.104, 0.674, 24.098], [9.147, 7.111, 20.487], [4.292, 1.379, 18.316], [3.857, -0.615, 23.723], [2.117, 8.154, 18.469], [8.95, 3.107, 18.814], [2.105, 5.925, 24.101], [0.355, 8.418, 22.336], [0.358, 5.897, 22.145], [9.351, 9.182, 16.834], [0.355, 3.168, 22.333], [5.605, 2.051, 22.626], [7.356, -0.616, 23.724], [2.103, 3.483, 24.152], [7.354, 5.898, 22.145], [3.785, 6.784, 18.367], [3.854, 0.647, 22.142], [7.356, 4.634, 23.725], [0.358, 0.646, 22.14], [9.106, 2.05, 22.626], [9.014, 1.875, 20.502], [5.607, 3.479, 24.155], [5.707, 9.728, 20.377], [3.855, 4.634, 23.727], [7.357, 0.646, 22.141], [5.564, 8.314, 18.897], [0.356, 4.634, 23.724], [9.106, 5.921, 24.099], [0.249, 0.635, 20.019], [3.856, 3.168, 22.338], [1.944, 4.624, 19.964], [9.106, 7.3, 22.63], [3.646, 9.279, 19.157], [3.858, 8.421, 22.335], [9.105, 0.67, 24.094], [0.315, 7.087, 18.41], [2.106, 7.301, 22.629], [4.03, 0.505, 20.06], [0.356, -0.615, 23.722], [5.32, 3.528, 16.624], [3.641, 5.719, 20.071], [9.209, 4.576, 20.243], [5.605, 8.728, 24.16], [5.263, 8.563, 16.887], [9.106, 3.481, 24.153], [2.153, 1.395, 20.392], [3.966, 9.906, 15.809], [3.819, 8.632, 14.389], [0.329, 5.752, 19.951], [5.606, 0.668, 24.093], [7.356, 3.168, 22.336], [5.603, 5.92, 24.101], [9.574, 5.748, 15.84], [9.121, 6.664, 13.533], [1.488, 7.658, 14.492], [0.77, 9.558, 18.994], [2.85, 2.842, 14.159], [5.363, 3.234, 13.652], [6.859, 2.666, 15.286], [5.012, 6.321, 15.595], [0.899, 3.722, 15.699], [0.771, 7.86, 9.396], [0.01, 1.772, 18.41], [7.228, 9.416, 16.159], [0.133, 0.693, 15.858], [2.294, 3.002, 17.983], [5.787, 0.47, 15.484], [7.37, 7.326, 15.296], [2.695, 0.936, 15.678]]}, "run_times": ["melt and quench of 2 cells with the learned potential PET-MAD, 64 runs (161 atoms): 1,944 to 5,264 s each on 4 vCPUs (AMD EPYC, Intel Xeon).", "r²SCAN relaxation in VASP, 128 runs (161 atoms): 1,142 to 6,429 s each on 16 vCPUs (AMD EPYC, Intel Xeon).", "HSE06 single point in VASP, 4 runs (161 atoms): 1,401 to 2,580 s each on 16 vCPUs (AMD EPYC)."]}